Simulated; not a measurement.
{"formula": "CaSnO3", "space_group": "R-3", "property": "point defect", "of": {"defect": "N on O's site"}, "method": {"name": "HSE06 supercell at one k-point, with the atoms held where r²SCAN left them after a search in PBEsol, and corrected for its size, with a higher spin's energy counted from its closed shell's by a second code", "program": "VASP 6.6.1, with our DFT code for the band gap and the permittivities, our DFT code for the energy of a higher spin against its closed shell, and pydefect 0.10.1 for the correction", "known_error": "Only two deep acceptors' levels were checked, which were 0.06 and 0.13 eV deeper than measured. None of those checks against measurement had a state whose energy was counted from its closed shell's by a second code, as one is here."}, "notes": ["The remaining notes are on the crystal's structure and ground state.", "A real form can lie above another if it is made at high pressure or temperature. DFT can also misrank two forms, as r²SCAN puts rutile above anatase, and hcp Co above bcc.", "The gap in r²SCAN is typically 20 to 30% too narrow, by our tests."], "caution": "Some of these results are doubtful; see the notes after them.", "structure": {"cell": {"a": 5.502, "c": 15.3}, "sites": [["Ca", "6c", 0, 0, 0.1376], ["Sn", "6c", 0, 0, 0.3456], ["O", "18f", 0.0195, 0.3885, 0.924]], "relaxed_in": "r²SCAN", "starting_structure": "a measured one from the Crystallography Open Database"}, "values": {"host_band_gap_eV": 4.79, "stable_charges": null, "transition_levels": [{"charges": "+3/+2", "above_valence_band_eV": null, "below_conduction_band_eV": null}, {"charges": "+2/0", "above_valence_band_eV": null, "below_conduction_band_eV": null}, {"charges": "0/-1", "above_valence_band_eV": 2.75, "below_conduction_band_eV": 2.04}]}, "ground_state": {"method": "r²SCAN", "program": "our DFT code", "energy_above_hull_meV_per_atom": 13, "magnetic_order": "none"}, "notes_on_the_results": {"notes": ["Charges from +3 to −1 were calculated, in a supercell of 60 atoms whose images lie 9.8 Å apart. There, at one mean-value k-point, away from Γ, VASP relaxed 18 defect structures with PBEsol, and then, with r²SCAN, the best at each charge that the defect held. A relaxation stops, often at its first step in the second functional, once it is predicted to gain under 4 meV more in the first or 8 meV in the second, and that gain is counted. One that runs out of steps may have up to 50 meV left. The size correction (after Kumagai and Oba) uses a static permittivity of 10.1.", "VASP then ran HSE06 on five of the defect's structures and on the perfect cell, with the atoms held. Those are the states that were stable in r²SCAN or might become so, and the hybrid hasn't tested any other charge. The valence-band top is the perfect cell's highest level, moved by r²SCAN's step from its k-point to the true top, and the gap of 4.8 eV is HSE06's by our DFT code. These values leave out spin–orbit coupling, which hardly changes the ground state's gap.", "The study in r²SCAN has these doubts. The closed shell at a charge of +1 came out unstable beside a stable open one, from whose structure it wasn't started. So a lower form or spin of it may have been missed, and its energy and levels aren't settled. The hybrid ran only on its structures, so a level beside a charge of +1 isn't settled here either.", "The level (0/−1) lies 2.75 eV above the valence-band top and 2.04 eV below the conduction-band bottom.", "At a charge of −1, it has 2 Sn at 2.03 to 2.07 Å and 2 Ca at 2.29 to 2.40 Å, where O had 2 Sn at 2.06 to 2.12 Å and 2 Ca at 2.29 to 2.46 Å. At a charge of 0, with one unpaired electron and 83% of the atoms' spin on one N, it has 2 Sn at 2.09 to 2.16 Å and 2 Ca at 2.37 to 2.50 Å, where O had 2 Sn at 2.06 to 2.12 Å and 2 Ca at 2.29 to 2.46 Å. At a charge of +2, with one unpaired electron and 68% of the atoms' spin on one N, it has 1 O at 1.37 Å, 1 Sn at 2.20 Å and 1 Ca at 2.45 Å, where O had 2 Sn at 2.06 to 2.12 Å and 2 Ca at 2.29 to 2.46 Å (of which 1 Ca is now 2.53 Å away and 1 Sn is now 2.95 Å away), and lies 0.9 Å off the site, and one O atom has moved 1.2 Å towards the defect's site. At a charge of +3, with two unpaired electrons and 83% of the atoms' spin on one N and one O, it has 1 O at 1.28 Å and 1 Ca at 2.57 Å, where O had 2 Sn at 2.06 to 2.12 Å and 2 Ca at 2.29 to 2.46 Å (of which 1 Ca is now 2.59 Å away and 2 Sn are now 2.42 to 3.18 Å away), and lies 1.1 Å off the site, and one O atom has moved 1.1 Å towards the defect's site.", "Where a closed shell's last filled and first empty orbitals lay close in energy and were at least partly localised, our DFT code relaxed it in r²SCAN both without spin and as a triplet. For the charge of +3, where they lay 0.29 eV apart, the triplet was then relaxed in VASP too, and there it lies 0.91 eV lower than the closed shell, and so takes its place. Our DFT code then ran HSE06 on both spins, each held at its own structure in r²SCAN. The higher spin's energy is VASP's for the closed shell plus our DFT code's difference, and its atoms' spins are our DFT code's, by Hirshfeld's partition. In HSE06 the triplet at +3 is 0.88 eV lower than the closed shell, and takes its place. No state with opposed spins and no net moment was sought.", "At a charge of +3, HSE06 leaves a force of 1.4 eV/Å, net of any in the perfect cell, on an atom, so that state might gain up to some tenths of an eV by relaxing.", "Where this defect's charge is +3, +2 or +1, an atom has left its site, or a carrier lies some way off, so the defect has no clear centre. The size correction's point charge is then put at whichever of several places, among the defect's parts, makes the correction largest. One point charge describes so extended a defect only roughly, so those energies and their levels are less sure.", "No charge more positive than +3 was calculated, though it may reach one, so a level may be missing. Each charge's spin was chosen in PBEsol, unless a triplet was run as above, and at a k-point that splits degenerate levels, so a higher one may be the true one. Only the nearest neighbours are listed, so longer bonds may be left out.", "HSE06 often makes so wide a gap too narrow, by a few tenths of an eV or, in the widest, by over 2 eV, so levels may lie further from one edge or both than is given, and one just inside the true gap may be missed.", "At one or more charges, the potentials at the distant atoms, on which the correction for the supercell's size is aligned, disagree among themselves. So that correction is unusually uncertain there, and the values that it's likeliest to spoil aren't given.", "With two or more holes, this defect may have a lower structure than the search found, since the atoms around it can then bond or move in more ways than were tried. So the values that this is likeliest to change aren't given, and the others are for the structures that were found.", "The remaining notes are on the crystal's structure and ground state.", "The crystal lies 13 meV per atom above another structure of this formula, a measured one (COD 9015404) in space group Pnma."]}, "run_times": {"this_property": ["Our DFT code, HSE06 single point with band energies (10 atoms, 50 k-points, bands at 2 k-points): 24 s on 16 vCPUs (AMD EPYC).", "Our DFT code, r²SCAN single point with band energies (10 atoms, 196 k-points, bands at 4 k-points): 8 s on 4 vCPUs (AMD EPYC).", "Our DFT code, r²SCAN DFPT Γ-point phonons, permittivity and Born charges with their ground state (10 atoms, 4×4×4 k-mesh, further k-points of its own for the field's response): 13 s on 16 vCPUs (AMD EPYC).", "pydefect, finite-size charge corrections, 26 runs: 1 to 5 s each on 4 vCPUs, summing to 53 s.", "Our DFT code, r²SCAN relaxation of a supercell's atoms, to compare its spins, 2 runs (60 atoms, 1 k-point): 65 s (3 steps) and 98 s (spin-polarised, 4 steps) on 4 vCPUs (Intel Xeon).", "Our DFT code, HSE06 single point of a supercell, to compare its spins, 2 runs (60 atoms, 1 k-point): 5.4 min (spin-polarised) and 9.7 min on 4 vCPUs (Intel Xeon).", "Its runs, timed or not, include those on the perfect crystal, and the semilocal search for the defect's structures."]}}